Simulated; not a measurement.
{"formula": "Mg3BeAl8O16", "space_group": "P6_3mc", "property": "effective masses", "method": {"name": "r²SCAN without spin–orbit coupling or phonons, as the bare bands' conductivity masses, averaged over each edge's carriers at 300 K", "program": "The DFT code and BoltzTraP2 26.3.1", "known_error": "We have no test on bands as narrow as its holes', whose masses depend strongly on the functional, and whose real carriers often hop as small polarons, while in our tests the electrons' masses of 12 semiconductors were 8% off HSE06's."}, "notes": ["A carrier's mass is the harmonic mean over directions.", "The distance to the next band is the least at one k-point, among the states within 0.1 eV of the edge.", "Values are capped at 50 mₑ. A heavier mass is only rough, and the interpolation's noise can make it far too light.", "The remaining notes are on the crystal's structure and ground state.", "The gap in r²SCAN is typically 20 to 30% too narrow, by our tests."], "caution": "The crystal's structure or ground state is in some doubt; see the notes after the results.", "values": {"electron_mass_mₑ": 0.41, "electron_masses_by_direction_mₑ": {"in the ab plane": 0.41, "along c": 0.42}, "electron_density_of_states_mass_mₑ": 0.41, "effective_density_of_conduction_states_at_300_K_per_cm3": 6.5e+18, "conduction_bottom_at": "Γ", "distance_to_the_next_conduction_band_eV": 0.38, "hole_mass_mₑ": 6.3, "hole_masses_by_direction_mₑ": {"in the ab plane": 4.3, "along c": "over 50"}, "hole_density_of_states_mass_mₑ": 11, "effective_density_of_valence_states_at_300_K_per_cm3": 9.7e+20, "valence_top_at": "Γ", "distance_to_the_next_valence_band_eV": 0.0}, "structure": {"cell": {"a": 5.68, "c": 18.323}, "sites": [["Mg", "2a", 0, 0, 0], ["Mg", "2a", 0, 0, 0.2008], ["Mg", "2b", "1/3", "2/3", 0.2665], ["Be", "2b", "1/3", "2/3", 0.0038], ["Al", "2b", "1/3", "2/3", 0.4506], ["Al", "2b", "1/3", "2/3", 0.733], ["Al", "6c", 0.1669, 0.8331, 0.8609], ["Al", "6c", 0.4984, 0.5016, 0.1066], ["O", "2a", 0, 0, 0.3088], ["O", "2b", "1/3", "2/3", 0.1615], ["O", "2b", "1/3", "2/3", 0.5483], ["O", "2b", "1/3", "2/3", 0.9165], ["O", "6c", 0.1618, 0.8382, 0.4175], ["O", "6c", 0.1853, 0.8147, 0.0476], ["O", "6c", 0.1857, 0.8143, 0.6657], ["O", "6c", 0.4807, 0.5193, 0.8003]], "relaxed_in": "r²SCAN", "starting_structure": "a measured one from the Crystallography Open Database"}, "ground_state": {"method": "r²SCAN", "program": "dft", "energy_above_hull_meV_per_atom": 0, "magnetic_order": "none"}, "notes_on_the_results": {"notes": ["Holes, whose edge lies at Γ: 4.31 mₑ in the ab plane and 84 along c, with a harmonic mean of 6.31. Their density-of-states mass, with all bands and valleys, is 11.4 mₑ. Two bands meet at the edge, to within 5 meV.", "The remaining notes are on the crystal's structure and ground state.", "Learned potentials relaxed some other structures of this formula and put them higher, and DFT didn't calculate them, so one may still be lower."]}, "run_times": {"this_property": ["r²SCAN single point with band energies, 6 runs (56 atoms, 32 k-points): from 18 s (bands at 20 k-points) to 3.2 min (bands at 320 k-points) on 16 vCPUs (AMD EPYC), summing to 8.2 min.", "BoltzTraP2, band interpolation and Boltzmann transport (56 atoms, 18 bands, 144 irreducible k-points): 30 s on 4 vCPUs (AMD EPYC).", "Together these used 2.2 vCPU-hours."]}}